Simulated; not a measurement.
{"formula": "C2H4O2N2", "space_group": "P2_1/c", "property": "relaxed structure and formation energy", "method": {"name": "r²SCAN+rVV10", "program": "dft", "known_error": "On molecular and organic crystals with hydrogen in our tests, none with a Hubbard U, it put 14 formation energies 0.1 eV per atom below their measured enthalpies, and made volumes 5% too small, on average. Its competing phases and elements may have used any of our builds. Put on one zero, their energies agreed within 0.13 meV per atom in nine of ten, but about one magnetic run in fifty ended in another state."}, "notes": ["A learned potential took the relaxation's first steps, and DFT finished it. No distortion of lower symmetry was looked for, except any that an order of spins or orbitals brings, so the crystal may be unstable against one.", "The hull is built from a list of measured and predicted phases of these elements, in the same method. Most of those were relaxed by a learned potential and then loosely by DFT, which in a few left the potential's cell as it was.", "The formation energy leaves out zero-point energy, which matters with so much hydrogen, and in our tests those of compounds rich in N–H bonds lay 0.06 to 0.19 eV per atom below their measured enthalpies.", "The cohesive energy is relative to free atoms, and not to free molecules.", "An organic compound can lie far above the hull and still keep, since its bonds change only over high barriers.", "A label such as H1 counts that element's sites, in the structure's order.", "The formation energy is relative to graphite, H₂ molecules, O₂ molecules and N₂ molecules.", "In a crystal of molecules, the gap in r²SCAN+rVV10 was typically 35 to 45% narrower than by G₀W₀ in our tests."], "caution": "Some of these results are doubtful; see the notes after them.", "values": {"formation_energy_eV_per_atom": -0.456, "energy_above_hull_meV_per_atom": 232, "cohesive_energy_eV_per_atom": 4.46, "band_gap_eV": 3.81, "gap_is_direct": true, "least_direct_gap_eV": 3.81, "density_g_per_cm3": 1.71, "volume_Å3_per_atom": 8.55, "magnetic_order": "none", "dimensions_of_bonding": 0, "is_polar": false, "nearest_neighbours_Å": {"H–N": 1.04, "C–H": 1.1, "C–O": 1.24}, "neighbours": {"C": "1 H at 1.10 Å, 1 O at 1.24 Å and 1 N at 1.33 Å (O–C–N 123°)", "H1": "1 C at 1.10 Å", "H2": "1 N at 1.04 Å, facing 1 O at 1.72 Å (N–H···O 162°)", "O": "1 C at 1.24 Å", "N": "1 H at 1.04 Å, 1 C at 1.33 Å and 1 N at 1.37 Å (C–N–N 120°)"}, "lowest_mixture_of_other_formulas": [{"formula": "NH4HCO3", "space_group": "Pccn", "share_of_atoms": 0.5, "formation_energy_eV_per_atom": -0.965, "structure_is_from": "the Materials Project"}, {"formula": "NH4CH2O2N", "space_group": "Ibam", "share_of_atoms": 0.275, "formation_energy_eV_per_atom": -0.731, "structure_is_from": "the Materials Project"}, {"formula": "C", "share_of_atoms": 0.125}, {"formula": "N2", "space_group": "P4_2/mnm", "share_of_atoms": 0.1, "formation_energy_eV_per_atom": -0.047, "structure_is_from": "the Materials Project"}], "energy_above_that_mixture_meV_per_atom": 232}, "measured": ["Measured at 100 K: a = 3.493 Å, b = 6.195 Å, c = 8.952 Å and β = 112.19° (Tanaka, Acta Crystallographica A, 2018; COD 2311095). The relaxed volume is 4.7% smaller. In the measured cell, the relaxed fractional coordinates put every atom within 0.10 Å of its measured place.", "Measured: formation enthalpy -331 kJ/mol (from enthalpy of combustion).", "Measured: volume 9.30 Å³/atom (diffraction)."], "structure": {"cell": {"a": 3.384, "b": 6.15, "c": 8.778, "beta": 110.59}, "sites": [["C", "4e", 0.1071, 0.2217, 0.1381], ["H", "4e", 0.0212, 0.6131, 0.8718], ["H", "4e", 0.2927, 0.6698, 0.5996], ["O", "4e", 0.3834, 0.1506, 0.2623], ["N", "4e", 0.0645, 0.6052, 0.4967]], "relaxed_in": "r²SCAN+rVV10", "before_relaxation": {"source": "a measured one from the Crystallography Open Database", "space_group": "P2_1/c", "cell": {"a": 3.493, "b": 6.195, "c": 8.952, "beta": 112.19}, "sites": [["C", "4e", 0.1072, 0.218, 0.1386], ["H", "4e", 0.0129, 0.628, 0.8702], ["H", "4e", 0.2824, 0.6643, 0.5944], ["O", "4e", 0.3806, 0.1461, 0.262], ["N", "4e", 0.0647, 0.6046, 0.4968]]}}, "notes_on_the_results": {"notes": ["The strongest bonds, judged by their lengths, form separate C₂H₄O₂N₂ groups, and the shortest contact between those is H–O at 1.72 Å. Between atoms other than H it is O–N at 2.73 Å.", "Learned potentials relaxed some other structures of this formula and put them higher, and DFT didn't calculate them, so one may still be lower.", "The relaxed crystal is itself among the listed phases, and the Materials Project or the COD lists a sample in its space group.", "No moments survive from a start with parallel spins.", "The band gap is direct, at the zone-boundary point k = (0.5, 0, 0). Here k is in the reciprocal axes of the conventional cell."]}, "run_times": {"relaxation_and_ground_state": ["r²SCAN+rVV10 single point (20 atoms, 60 k-points, spin-polarised): 7 s on 16 vCPUs (AMD EPYC).", "r²SCAN+rVV10 relaxation, 2 runs (20 atoms): 9 s (216 k-points, 2 steps) and 11 s (60 k-points, 13 steps) on 16 vCPUs (AMD EPYC).", "r²SCAN+rVV10 single point with band energies (20 atoms, 60 k-points, bands at 126 k-points): 8 s on 16 vCPUs (AMD EPYC).", "r²SCAN+rVV10 single point with band energies (20 atoms, 60 k-points, bands at 5 k-points): 7 s on 4 vCPUs (AMD EPYC).", "Together these used 9.8 vCPU-minutes."]}}